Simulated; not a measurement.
{"formula": "LaFe6Ga6", "space_group": "Immm", "property": "plasma frequency and Fermi velocity", "method": {"name": "r²SCAN", "program": "The DFT code and BoltzTraP2 26.3.1", "known_error": "In our tests on 28 metals, its plasma frequencies missed the measured ones by 13% in the median and were mostly too high, most of all in the magnets Fe and FeSn, at 1.7 and 2.6 times the measured."}, "notes": ["BoltzTraP2 interpolated the bands from 1245 irreducible k-points. The sums over the Fermi surface are at 300 K, without spin–orbit coupling. The plasma frequency is Drude's, unscreened. All electrons are taken to have one mean free path λ, which isn't calculated. Correlations that make electrons heavier are left out.", "These are the figures of the magnetic order that is given, and can change much with that order.", "The remaining notes are on the crystal's structure and ground state.", "r²SCAN puts the magnetic metals Cr, Fe and Co too low in energy beside many of their compounds, so one that has been made can seem unstable, most of all where that element is among its competing phases.", "r²SCAN can give a metal moments that are too large, or that the real one lacks, and can choose the wrong order."], "values": {"plasma_frequency_eV": 3.11, "rms_fermi_velocity_1e5_m_per_s": 2.91, "resistivity_times_mean_free_path_1e-16_ohm_m2": 17.8, "lowest_plasma_frequency_eV": 2.74, "highest_plasma_frequency_eV": 3.53, "resistivity_times_mean_free_path_along_best_axis_1e-16_ohm_m2": 16.7, "resistivity_times_mean_free_path_along_worst_axis_1e-16_ohm_m2": 19.7, "spin_polarisation_of_current_percent": 45}, "structure": {"cell": {"a": 5.032, "b": 8.749, "c": 8.765}, "sites": [["La", "2a", 0, 0, 0], ["Fe", "4h", 0, 0.2582, 0.5], ["Fe", "8k", 0.25, 0.25, 0.25], ["Ga", "4g", 0, 0.338, 0], ["Ga", "4i", 0, 0, 0.3503], ["Ga", "4j", 0.5, 0, 0.2024]], "relaxed_in": "r²SCAN", "starting_structure": "a calculated one from the Alexandria database"}, "ground_state": {"method": "r²SCAN", "program": "dft", "energy_above_hull_meV_per_atom": 77, "magnetic_order": "ferromagnetic"}, "notes_on_the_results": {"notes": ["The plasma frequency is 3.53 eV along b, 3.01 along a and 2.74 along c, with a root mean square of 3.11.", "The resistivity times λ is 16.7 × 10⁻¹⁶ Ω m² along a, 17.2 along b and 19.7 along c, with a harmonic mean of 17.8.", "The mean plasma frequency is 2.65 eV for the majority spin and 1.62 eV for the minority spin, which add in squares. In these sums the two spins have 0.35 and 0.30 states per eV and atom, with root-mean-square velocities of 3.40 and 2.23 × 10⁵ m/s. With one relaxation time, the current's spin polarisation is 45%, in favour of the majority spin."]}, "run_times": {"this_property": ["r²SCAN single point with band energies, 9 runs (13 atoms, 576 k-points, spin-polarised): from 37 s (bands at 72 k-points) to 71 s (bands at 439 k-points) on 16 vCPUs, summing to 8.1 min.", "BoltzTraP2, band interpolation and Boltzmann transport, 4 runs (13 atoms): from 7 s (18 bands, 72 irreducible k-points) to 15 s (18 bands, 1,245 irreducible k-points) on 4 vCPUs (Intel Xeon), summing to 41 s.", "Together these used 2.2 vCPU-hours."]}}